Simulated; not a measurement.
{"formula": "Ba2Mn2OSe2F2", "space_group": "I4/mmm", "property": "refractive index and optical absorption", "method": {"name": "r²SCAN by independent particles, moved to HSE06's gap, without excitons, local fields, phonons or spin–orbit coupling", "program": "dft", "known_error": "We have no test on magnets, and in our tests on 54 other crystals with direct gaps over 1.2 eV, it missed the refractive index measured below the gap by 3% on average."}, "notes": ["In a magnet one shift for all transitions is crude, and those within an ion's own shell, which colour many such crystals, are missing.", "The onsets share the error of HSE06's gap. We have no test on such magnets, and in our tests on 44 magnetic insulators of 3d metals HSE06 missed the measured gap by 0.7 eV on average.", "The remaining notes are on the crystal's structure and ground state.", "r²SCAN can choose the wrong magnetic order, or give one to a crystal that really has none."], "caution": "Some of these results are doubtful; see the notes after them.", "values": {"refractive_index_at_long_wavelengths": 2.13, "electronic_permittivity": 4.54, "refractive_index_at_589_nm": 2.21, "refractive_index_at_589_nm_by_polarisation": {"across c": 2.25, "along c": 2.14}, "birefringence_at_long_wavelengths": 0.079, "birefringence_at_589_nm": 0.103, "abbe_number": 18, "onset_of_direct_absorption_at_1_per_μm_eV": 3.42, "onset_above_band_gap_eV": 0.76, "onset_of_direct_absorption_at_10_per_μm_eV": 3.62, "direct_absorption_at_589_nm_per_μm": 0, "efficiency_of_an_ideal_solar_cell_0.5_μm_thick_by_direct_absorption_percent": 1.2}, "structure": {"cell": {"a": 4.239, "c": 19.89}, "sites": [["Ba", "4e", 0, 0, 0.1715], ["Mn", "4c", 0, 0.5, 0], ["O", "2a", 0, 0, 0], ["Se", "4e", 0, 0, 0.4073], ["F", "4d", 0, 0.5, 0.25]], "relaxed_in": "r²SCAN", "starting_structure": "a calculated one from the Materials Project"}, "ground_state": {"method": "r²SCAN", "program": "dft", "energy_above_hull_meV_per_atom": 0, "magnetic_order": "antiferromagnetic"}, "notes_on_the_results": {"notes": ["Every transition is moved up by 1.35 eV, which makes the least direct gap 3.16 eV, as in HSE06. The band gap in HSE06 is 2.66 eV, and without phonons nothing is absorbed between the two.", "The transition across r²SCAN's least direct gap is forbidden or nearly so: its Kane energy 2|p|²/m is under 0.01 eV. The first transition at that point whose mean Kane energy is 1 eV or more lies 1.69 eV higher.", "Some polarisation reaches 1 per μm at 3.42 eV, and at 3.95 eV all of them do, a spread of 0.53 eV. By axis, it is first reached at 3.42 eV across c and 3.95 eV along c.", "Up to 10 eV, the mean ε₂, smoothed, has 5 peaks, of which the lowest in energy and the most prominent are 1.2 at 3.7 eV, 5.8 at 6.6 eV, 5.6 at 7.4 eV and 5.3 at 8.6 eV.", "Sunlight (AM1.5G) offers 4.4 mA/cm² above the band gap of 2.66 eV, of which a film 500 nm thick on a mirror, with no reflection at its front, absorbs 0.6. With only the radiative loss of a perfect absorber with that gap, a film's efficiency would be 1.2%. That counts only direct absorption. With so indirect a gap a real film also absorbs with a phonon's help, as silicon does, and could be far more efficient.", "The remaining notes are on the crystal's structure and ground state.", "Without a U, the gap in r²SCAN of a compound with moments on an open d shell can be several times too narrow."]}, "run_times": {"this_property": ["HSE06 single point with band energies (18 atoms, 36 k-points, bands at 1 k-point, spin-polarised): 4.5 min on 16 vCPUs (Intel Xeon).", "r²SCAN single point with independent-particle optics, 2 runs (18 atoms, 128 k-points, spin-polarised): 19 s (1 k-point for the optics, 69 empty bands) and 8.1 min (109 empty bands) on 16 vCPUs (AMD EPYC).", "Together these used 3.4 vCPU-hours."]}}